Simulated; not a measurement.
{"material": "amorphous Ge₀.₉In₀.₁O₁.₉₅ on InGaP₂", "family": "amorphous insulators on silicon, germanium and other cubic channels", "design": {"channel": "InGaP2", "host": "Ge", "guest": "In", "share": 0.1, "nitrogen": 0}, "what": "one periodic stack of amorphous Ge₀.₉In₀.₁O₁.₉₅ and InGaP₂(001), with two interfaces", "formula": "Ga24In28Ge41O100P40", "method": "A stack is periodic, with two abrupt interfaces on InGaP₂(001), and has no native oxide, interlayer, hydrogen or fixed charge. Both of the channel's faces end in Ga and In. The insulator has just enough extra anions to take the electrons of the faces' cut bonds. The channel is an unstrained, ordered cell of eight atoms, and not a random alloy. The insulator was melted and quenched between the faces by the learned potential PET-MAD, with every mass set to 25 u, under restraints that keep the channel whole, its back bonds free of anions, the anions apart and the film unpolarised. Then r²SCAN relaxed it for up to about eight steps at one k-point, with the channel's inner planes held, and lined up the two sides by the potentials at their atoms. The insulator's edges are medians over 6 cells of the glass alone, which PET-MAD quenched and r²SCAN relaxed. They are from PBE0 with 1/ε∞ of exact exchange, in one snapshot of PET-MAD's zero-point and 300 K vibrations. The channel's edges are HSE06's at r²SCAN's lattice, with the valence edge raised as spin–orbit coupling raises r²SCAN's. The code is our DFT code, but for the channel's lattice and spin–orbit shift and the glass's ε∞, which are VASP's.", "check_against_measurements": {"summary": "This method failed its check, against internal photoemission from one group on 12 channels and photoemission from seven groups on silicon. Between channels, a change in the insulator's conduction edge over the channel's valence edge was 0.68 eV off (root mean square), where 0.5 was allowed and predicting no change gives 0.70. A change of insulator was 0.69 eV off for electrons, against 0.64, and 0.87 for holes, against 0.92. Without silica, both were about twice as far off as predicting no change. Against internal photoemission, the conduction edges of insulators other than silica lay 0.5 eV too low on silicon, on average, and 0.5 eV too high on germanium. Barriers for holes were 0.7 eV too high on average, and Al₂O₃'s and HfO₂'s on silicon 0.9 to 2.3 eV too high. Nine of the alloy channels weren't compared, SiGe among them. The channel's gap, which the barrier for electrons subtracts, is unchecked, as are the density, the permittivity and the bonds.", "properties": {}}, "caveats": ["The potential feels no long-range field, and it sets where the ions near the interface end up, and so the interface's dipole. Melting eight pairs again in r²SCAN moved their mean barriers by up to 0.7 eV, and the standard errors leave that out.", "A stack has a gap if r²SCAN gives it over 0.3 eV at its one k-point. The others are averaged in, and the mean is unsound if they are the majority.", "By our own rule, a cell is partly crystallised if its cations' strongest Bragg peak is over half a perfect crystal's. Glassy ones have 0.15 to 0.4 of it, and some lie between.", "The hybrid's gaps of these glasses can miss those of real films by about 2 eV either way. Silica's is 9.9 eV against a measured 8.9 (Afanas'ev and Stesmans, 2000)."], "this_stack": {"electron_barrier_ev": 0.94, "hole_barrier_ev": 3.589, "r2scan_gap_at_one_k_point_ev": 0.117}, "mean_of_all_stacks": {"electron_barrier_ev": 0.846, "hole_barrier_ev": 3.683, "percent_with_a_gap": 70.0}, "partly_crystallised": false, "strongest_bragg_peak_of_the_cations": 0.193, "mean_atom_of_the_channel_faces": {"bonds_to_insulator_anions": 2.438, "bonds_to_insulator_cations": 0.125, "bonds_along_the_face": 0.0, "share_with_under_four_bonds": 0.0}, "largest_force_left_ev_angstrom": 0.045, "quench_ps": 14.4, "structure_from_learned_potential": {"lattice_angstrom": [[11.355, 0.0, 0.0], [0.0, 11.355, 0.0], [0.0, 0.0, 32.796]], "sites_fractional": [["Ga", 0.9759, 0.0079, 0.4396], ["In", 0.2845, 0.2847, 0.4365], ["Ga", 0.9919, 0.4941, 0.4262], ["In", 0.2734, 0.7673, 0.4353], ["Ga", 0.5023, 0.9929, 0.4219], ["In", 0.7083, 0.2031, 0.4308], ["Ga", 0.5254, 0.5299, 0.4392], ["In", 0.7935, 0.7638, 0.4351], ["P", 0.1232, 0.3719, 0.3897], ["P", 0.3813, 0.135, 0.3885], ["P", 0.1152, 0.8803, 0.3957], ["P", 0.3974, 0.6324, 0.3916], ["P", 0.6115, 0.3763, 0.3932], ["P", 0.885, 0.1299, 0.3891], ["P", 0.6253, 0.8623, 0.3873], ["P", 0.8942, 0.6321, 0.3846], ["Ga", 0.0024, 0.2515, 0.347], ["In", 0.2458, 0.0015, 0.3483], ["Ga", 0.0091, 0.7577, 0.3465], ["In", 0.2554, 0.5053, 0.3483], ["Ga", 0.5002, 0.2563, 0.3469], ["In", 0.7524, 0.9998, 0.347], ["Ga", 0.5054, 0.7511, 0.3454], ["In", 0.7488, 0.4982, 0.3491], ["P", 0.1144, 0.125, 0.3029], ["P", 0.3856, 0.375, 0.3029], ["P", 0.1144, 0.625, 0.3029], ["P", 0.3856, 0.875, 0.3029], ["P", 0.6144, 0.125, 0.3029], ["P", 0.8856, 0.375, 0.3029], ["P", 0.6144, 0.625, 0.3029], ["P", 0.8856, 0.875, 0.3029], ["Ga", 0.0, 0.0, 0.2597], ["In", 0.25, 0.25, 0.2597], ["Ga", 0.0, 0.5, 0.2597], ["In", 0.25, 0.75, 0.2597], ["Ga", 0.5, 0.0, 0.2597], ["In", 0.75, 0.25, 0.2597], ["Ga", 0.5, 0.5, 0.2597], ["In", 0.75, 0.75, 0.2597], ["P", 0.1144, 0.375, 0.2164], ["P", 0.3856, 0.125, 0.2164], ["P", 0.1144, 0.875, 0.2164], ["P", 0.3856, 0.625, 0.2164], ["P", 0.6144, 0.375, 0.2164], ["P", 0.8856, 0.125, 0.2164], ["P", 0.6144, 0.875, 0.2164], ["P", 0.8856, 0.625, 0.2164], ["Ga", 0.0, 0.25, 0.1731], ["In", 0.25, 0.0, 0.1731], ["Ga", 0.0, 0.75, 0.1731], ["In", 0.25, 0.5, 0.1731], ["Ga", 0.5, 0.25, 0.1731], ["In", 0.75, 0.0, 0.1731], ["Ga", 0.5, 0.75, 0.1731], ["In", 0.75, 0.5, 0.1731], ["P", 0.1144, 0.125, 0.1298], ["P", 0.3856, 0.375, 0.1298], ["P", 0.1144, 0.625, 0.1298], ["P", 0.3856, 0.875, 0.1298], ["P", 0.6144, 0.125, 0.1298], ["P", 0.8856, 0.375, 0.1298], ["P", 0.6144, 0.625, 0.1298], ["P", 0.8856, 0.875, 0.1298], ["Ga", 0.0039, 0.9953, 0.0882], ["In", 0.2607, 0.2417, 0.0861], ["Ga", 0.9963, 0.5039, 0.0846], ["In", 0.2549, 0.7456, 0.0865], ["Ga", 0.5031, 0.0012, 0.0868], ["In", 0.7486, 0.2518, 0.0867], ["Ga", 0.5075, 0.4948, 0.0854], ["In", 0.7614, 0.7395, 0.0822], ["P", 0.1285, 0.3792, 0.0468], ["P", 0.3912, 0.1174, 0.0394], ["P", 0.1132, 0.8674, 0.0474], ["P", 0.3996, 0.6253, 0.0434], ["P", 0.6262, 0.3769, 0.0389], ["P", 0.8858, 0.1209, 0.0484], ["P", 0.6309, 0.8906, 0.0454], ["P", 0.8984, 0.6223, 0.0337], ["Ga", 0.0177, 0.2399, 0.012], ["In", 0.2515, 0.9791, 0.0014], ["Ga", 0.0433, 0.7803, 0.9803], ["In", 0.2403, 0.5213, 0.0032], ["Ga", 0.5233, 0.2362, 0.9985], ["In", 0.7655, 0.0041, 0.9944], ["Ga", 0.5107, 0.7702, 0.0061], ["In", 0.7828, 0.4773, 0.9878], ["O", 0.6354, 0.6332, 0.8662], ["O", 0.9781, 0.3316, 0.5095], ["O", 0.434, 0.0147, 0.9111], ["O", 0.7169, 0.3501, 0.7267], ["O", 0.6933, 0.3081, 0.6382], ["O", 0.7596, 0.459, 0.5211], ["Ge", 0.4045, 0.9719, 0.6978], ["Ge", 0.6213, 0.1771, 0.6281], ["Ge", 0.9483, 0.7303, 0.88], ["O", 0.3101, 0.0876, 0.8153], ["O", 0.7377, 0.8641, 0.6945], ["O", 0.278, 0.8947, 0.5348], ["O", 0.6985, 0.6965, 0.5456], ["Ge", 0.1156, 0.6604, 0.6625], ["O", 0.5447, 0.0522, 0.7856], ["O", 0.1683, 0.6712, 0.9792], ["O", 0.0163, 0.5177, 0.5557], ["Ge", 0.7601, 0.5413, 0.8743], ["O", 0.7521, 0.5818, 0.9273], ["Ge", 0.5779, 0.3355, 0.8599], ["O", 0.4177, 0.8649, 0.8258], ["O", 0.9308, 0.2752, 0.7638], ["Ge", 0.7723, 0.9513, 0.8599], ["O", 0.4547, 0.8399, 0.6762], ["O", 0.7058, 0.8919, 0.8168], ["Ge", 0.973, 0.1391, 0.8671], ["O", 0.0817, 0.3942, 0.7085], ["O", 0.7368, 0.1252, 0.7431], ["In", 0.5603, 0.1974, 0.7428], ["O", 0.8486, 0.5453, 0.7482], ["O", 0.4612, 0.7078, 0.5593], ["O", 0.6851, 0.9901, 0.9021], ["O", 0.4043, 0.0885, 0.5134], ["O", 0.6072, 0.1163, 0.968], ["O", 0.0743, 0.4819, 0.7821], ["O", 0.4224, 0.6107, 0.6352], ["Ge", 0.5898, 0.7903, 0.5641], ["O", 0.4466, 0.3341, 0.7359], ["Ge", 0.848, 0.3367, 0.638], ["O", 0.4606, 0.418, 0.8794], ["O", 0.5437, 0.5338, 0.4985], ["O", 0.1697, 0.2066, 0.7591], ["Ge", 0.4339, 0.4336, 0.5143], ["O", 0.5501, 0.8984, 0.5281], ["Ge", 0.1429, 0.3889, 0.6596], ["O", 0.5285, 0.5477, 0.7834], ["Ge", 0.8328, 0.3569, 0.4904], ["O", 0.0029, 0.7183, 0.6344], ["O", 0.2319, 0.7607, 0.6678], ["O", 0.8917, 0.5994, 0.8559], ["Ge", 0.7269, 0.9114, 0.6441], ["O", 0.7633, 0.2257, 0.489], ["O", 0.0109, 0.6957, 0.9268], ["O", 0.8534, 0.8897, 0.6151], ["O", 0.8684, 0.9081, 0.458], ["O", 0.5387, 0.041, 0.7071], ["Ge", 0.166, 0.0951, 0.7982], ["O", 0.3375, 0.1839, 0.5881], ["O", 0.8597, 0.4101, 0.4411], ["Ge", 0.1028, 0.8008, 0.8035], ["Ge", 0.7599, 0.4916, 0.708], ["O", 0.0777, 0.1783, 0.831], ["Ge", 0.4463, 0.4154, 0.7801], ["O", 0.3976, 0.9055, 0.4569], ["O", 0.9259, 0.2704, 0.89], ["O", 0.9773, 0.7297, 0.7827], ["Ge", 0.8576, 0.2648, 0.9382], ["O", 0.0981, 0.1242, 0.9823], ["O", 0.5898, 0.198, 0.8814], ["Ge", 0.4078, 0.8622, 0.92], ["Ge", 0.408, 0.984, 0.7936], ["O", 0.3025, 0.4446, 0.7967], ["Ge", 0.0733, 0.3263, 0.7553], ["Ge", 0.0063, 0.8653, 0.6108], ["Ge", 0.0907, 0.2115, 0.5091], ["O", 0.6647, 0.6357, 0.4531], ["O", 0.5122, 0.5602, 0.9452], ["O", 0.3887, 0.4244, 0.4618], ["Ge", 0.9885, 0.6009, 0.7537], ["O", 0.5325, 0.314, 0.8093], ["O", 0.8345, 0.8302, 0.8853], ["Ge", 0.4098, 0.9361, 0.5103], ["O", 0.6397, 0.5844, 0.7035], ["Ge", 0.3479, 0.1832, 0.641], ["Ge", 0.2007, 0.5487, 0.8135], ["Ge", 0.3752, 0.709, 0.6731], ["Ge", 0.4266, 0.4387, 0.9312], ["O", 0.5948, 0.0829, 0.4511], ["Ge", 0.8278, 0.2375, 0.7255], ["O", 0.3607, 0.4783, 0.5588], ["O", 0.4921, 0.216, 0.6556], ["O", 0.8581, 0.0667, 0.8416], ["O", 0.5865, 0.7711, 0.764], ["O", 0.3383, 0.9512, 0.7459], ["In", 0.5694, 0.7725, 0.8305], ["O", 0.2331, 0.6806, 0.5795], ["O", 0.223, 0.2694, 0.4935], ["O", 0.7302, 0.3456, 0.9443], ["O", 0.4417, 0.3082, 0.9575], ["O", 0.3114, 0.0482, 0.6643], ["O", 0.2139, 0.6935, 0.793], ["In", 0.1965, 0.6485, 0.9152], ["O", 0.8964, 0.2356, 0.6779], ["O", 0.5371, 0.7905, 0.901], ["Ge", 0.3701, 0.6125, 0.5854], ["O", 0.858, 0.3259, 0.5844], ["O", 0.0687, 0.7957, 0.8553], ["In", 0.6652, 0.9413, 0.7456], ["O", 0.4993, 0.3033, 0.5285], ["O", 0.6368, 0.7359, 0.973], ["O", 0.9413, 0.3419, 0.9755], ["O", 0.8408, 0.4771, 0.6635], ["O", 0.2832, 0.4895, 0.9408], ["O", 0.1915, 0.531, 0.6487], ["O", 0.0698, 0.6405, 0.7127], ["O", 0.1129, 0.9493, 0.7883], ["O", 0.6166, 0.846, 0.6124], ["Ge", 0.9995, 0.6109, 0.5121], ["O", 0.1669, 0.5454, 0.8637], ["O", 0.5793, 0.1292, 0.5795], ["Ge", 0.7084, 0.5969, 0.5047], ["O", 0.0527, 0.0904, 0.4803], ["O", 0.8599, 0.6517, 0.4916], ["Ge", 0.0013, 0.3648, 0.5683], ["O", 0.0627, 0.7479, 0.5261], ["O", 0.0918, 0.2354, 0.5625], ["O", 0.0724, 0.5559, 0.4692], ["O", 0.8665, 0.1128, 0.9508], ["O", 0.2544, 0.2881, 0.6612], ["O", 0.9208, 0.9066, 0.9733], ["Ge", 0.4546, 0.176, 0.553], ["Ge", 0.5715, 0.085, 0.9162], ["O", 0.7189, 0.4029, 0.857], ["O", 0.4025, 0.6367, 0.7194], ["O", 0.7103, 0.0657, 0.6465], ["O", 0.2851, 0.6881, 0.4906], ["Ge", 0.6109, 0.6672, 0.9259], ["O", 0.0267, 0.3681, 0.6257], ["O", 0.1382, 0.9101, 0.9561], ["Ge", 0.2166, 0.7524, 0.5322], ["Ge", 0.5437, 0.6405, 0.7403], ["Ge", 0.0186, 0.0184, 0.9519], ["O", 0.0393, 0.0383, 0.8993], ["O", 0.2975, 0.7863, 0.8969], ["O", 0.3991, 0.8571, 0.9747]]}, "structure_after_r2scan": {"lattice_angstrom": [[11.355, 0.0, 0.0], [0.0, 11.355, 0.0], [0.0, 0.0, 32.796]], "sites_fractional": [["Ga", 0.9703, 0.0068, 0.4407], ["In", 0.2767, 0.279, 0.4371], ["Ga", 0.9857, 0.4905, 0.4266], ["In", 0.2645, 0.7596, 0.435], ["Ga", 0.4933, 0.9875, 0.4227], ["In", 0.6991, 0.1945, 0.43], ["Ga", 0.5165, 0.5256, 0.4386], ["In", 0.7874, 0.7586, 0.4366], ["P", 0.1186, 0.3688, 0.3899], ["P", 0.376, 0.1328, 0.3887], ["P", 0.1103, 0.8783, 0.3958], ["P", 0.3923, 0.6298, 0.3907], ["P", 0.6075, 0.3733, 0.3929], ["P", 0.8813, 0.1274, 0.3889], ["P", 0.6215, 0.8596, 0.3882], ["P", 0.8911, 0.6308, 0.3848], ["Ga", 0.9996, 0.2497, 0.3468], ["In", 0.2429, 0.9972, 0.3483], ["Ga", 0.0064, 0.757, 0.3468], ["In", 0.2518, 0.5015, 0.3483], ["Ga", 0.4976, 0.2529, 0.347], ["In", 0.7485, 0.9961, 0.347], ["Ga", 0.5026, 0.7492, 0.3454], ["In", 0.7468, 0.4962, 0.3492], ["P", 0.1144, 0.125, 0.3029], ["P", 0.3856, 0.375, 0.3029], ["P", 0.1144, 0.625, 0.3029], ["P", 0.3856, 0.875, 0.3029], ["P", 0.6144, 0.125, 0.3029], ["P", 0.8856, 0.375, 0.3029], ["P", 0.6144, 0.625, 0.3029], ["P", 0.8856, 0.875, 0.3029], ["Ga", 0.0, 0.0, 0.2597], ["In", 0.25, 0.25, 0.2597], ["Ga", 0.0, 0.5, 0.2597], ["In", 0.25, 0.75, 0.2597], ["Ga", 0.5, 0.0, 0.2597], ["In", 0.75, 0.25, 0.2597], ["Ga", 0.5, 0.5, 0.2597], ["In", 0.75, 0.75, 0.2597], ["P", 0.1144, 0.375, 0.2164], ["P", 0.3856, 0.125, 0.2164], ["P", 0.1144, 0.875, 0.2164], ["P", 0.3856, 0.625, 0.2164], ["P", 0.6144, 0.375, 0.2164], ["P", 0.8856, 0.125, 0.2164], ["P", 0.6144, 0.875, 0.2164], ["P", 0.8856, 0.625, 0.2164], ["Ga", 0.0, 0.25, 0.1731], ["In", 0.25, 0.0, 0.1731], ["Ga", 0.0, 0.75, 0.1731], ["In", 0.25, 0.5, 0.1731], ["Ga", 0.5, 0.25, 0.1731], ["In", 0.75, 0.0, 0.1731], ["Ga", 0.5, 0.75, 0.1731], ["In", 0.75, 0.5, 0.1731], ["P", 0.1144, 0.125, 0.1298], ["P", 0.3856, 0.375, 0.1298], ["P", 0.1144, 0.625, 0.1298], ["P", 0.3856, 0.875, 0.1298], ["P", 0.6144, 0.125, 0.1298], ["P", 0.8856, 0.375, 0.1298], ["P", 0.6144, 0.625, 0.1298], ["P", 0.8856, 0.875, 0.1298], ["Ga", 0.9989, 0.999, 0.0884], ["In", 0.2558, 0.245, 0.0867], ["Ga", 0.9932, 0.5058, 0.0841], ["In", 0.2534, 0.7464, 0.087], ["Ga", 0.4995, 0.0035, 0.0868], ["In", 0.7469, 0.2534, 0.0866], ["Ga", 0.5046, 0.4969, 0.0859], ["In", 0.7579, 0.7426, 0.0819], ["P", 0.1199, 0.3762, 0.0464], ["P", 0.3826, 0.1178, 0.0406], ["P", 0.1073, 0.8673, 0.0491], ["P", 0.3929, 0.6229, 0.0432], ["P", 0.6206, 0.379, 0.0396], ["P", 0.8762, 0.1167, 0.0473], ["P", 0.6235, 0.8905, 0.0446], ["P", 0.8911, 0.6228, 0.0326], ["Ga", 0.0084, 0.2363, 0.0113], ["In", 0.2407, 0.9801, 0.0022], ["Ga", 0.0295, 0.7748, 0.9845], ["In", 0.2315, 0.5192, 0.0036], ["Ga", 0.511, 0.2404, 0.001], ["In", 0.7534, 0.9984, 0.9915], ["Ga", 0.5007, 0.7688, 0.0065], ["In", 0.7718, 0.4731, 0.9874], ["O", 0.6109, 0.6234, 0.8673], ["O", 0.9679, 0.33, 0.5089], ["O", 0.4123, 0.0097, 0.9128], ["O", 0.6835, 0.3339, 0.7243], ["O", 0.6662, 0.2975, 0.6342], ["O", 0.7466, 0.4501, 0.5186], ["Ge", 0.3704, 0.9638, 0.693], ["Ge", 0.5926, 0.167, 0.6257], ["Ge", 0.9206, 0.717, 0.8826], ["O", 0.2734, 0.0621, 0.8126], ["O", 0.7107, 0.8533, 0.6915], ["O", 0.2623, 0.8897, 0.5342], ["O", 0.6817, 0.6877, 0.5446], ["Ge", 0.0879, 0.6493, 0.6618], ["O", 0.5075, 0.0301, 0.7821], ["O", 0.1543, 0.6669, 0.9805], ["O", 0.9951, 0.5132, 0.5571], ["Ge", 0.734, 0.5286, 0.8752], ["O", 0.7277, 0.5691, 0.928], ["Ge", 0.5542, 0.321, 0.8607], ["O", 0.3791, 0.8355, 0.8182], ["O", 0.8979, 0.2581, 0.7611], ["Ge", 0.7412, 0.9346, 0.8685], ["O", 0.4272, 0.8317, 0.6733], ["O", 0.6651, 0.889, 0.8261], ["Ge", 0.9495, 0.1246, 0.869], ["O", 0.0537, 0.3801, 0.7078], ["O", 0.7028, 0.1108, 0.7418], ["In", 0.5268, 0.1852, 0.744], ["O", 0.8207, 0.5213, 0.747], ["O", 0.4426, 0.7004, 0.5593], ["O", 0.6671, 0.9812, 0.9133], ["O", 0.3866, 0.082, 0.5098], ["O", 0.5866, 0.1185, 0.9707], ["O", 0.0439, 0.4657, 0.7815], ["O", 0.3975, 0.5984, 0.6355], ["Ge", 0.5721, 0.7811, 0.562], ["O", 0.4157, 0.3242, 0.7374], ["Ge", 0.8206, 0.3248, 0.6356], ["O", 0.4396, 0.4051, 0.8809], ["O", 0.5319, 0.5294, 0.4984], ["O", 0.1365, 0.1909, 0.7576], ["Ge", 0.4197, 0.4299, 0.5129], ["O", 0.5333, 0.8902, 0.5264], ["Ge", 0.1152, 0.3779, 0.6591], ["O", 0.5015, 0.5383, 0.7838], ["Ge", 0.8235, 0.3505, 0.4881], ["O", 0.9774, 0.7112, 0.6336], ["O", 0.2052, 0.748, 0.6683], ["O", 0.8667, 0.5863, 0.8578], ["Ge", 0.7067, 0.9039, 0.6414], ["O", 0.7602, 0.2156, 0.4874], ["O", 0.9929, 0.6874, 0.9279], ["O", 0.8383, 0.8947, 0.6146], ["O", 0.8645, 0.904, 0.4582], ["O", 0.502, 0.0369, 0.7038], ["Ge", 0.1294, 0.0768, 0.7958], ["O", 0.3121, 0.1811, 0.5833], ["O", 0.8529, 0.4047, 0.4393], ["Ge", 0.0597, 0.7874, 0.8017], ["Ge", 0.7294, 0.475, 0.7064], ["O", 0.0417, 0.1599, 0.8284], ["Ge", 0.4182, 0.4065, 0.7816], ["O", 0.3861, 0.8979, 0.4556], ["O", 0.9079, 0.2612, 0.8893], ["O", 0.9369, 0.713, 0.7806], ["Ge", 0.8447, 0.2595, 0.9384], ["O", 0.0905, 0.1184, 0.9827], ["O", 0.5713, 0.1822, 0.8813], ["Ge", 0.3849, 0.8565, 0.9217], ["Ge", 0.3699, 0.9606, 0.7889], ["O", 0.2752, 0.4379, 0.7981], ["Ge", 0.0403, 0.3109, 0.7542], ["Ge", 0.9872, 0.8546, 0.6076], ["Ge", 0.0828, 0.2125, 0.5096], ["O", 0.6551, 0.6293, 0.4519], ["O", 0.4852, 0.563, 0.9444], ["O", 0.379, 0.4219, 0.4602], ["Ge", 0.9575, 0.584, 0.7523], ["O", 0.504, 0.3025, 0.8102], ["O", 0.8012, 0.8088, 0.8918], ["Ge", 0.3932, 0.9292, 0.5089], ["O", 0.6123, 0.5719, 0.7035], ["Ge", 0.3198, 0.1756, 0.6362], ["Ge", 0.1676, 0.5383, 0.8133], ["Ge", 0.3497, 0.6987, 0.6726], ["Ge", 0.4058, 0.4363, 0.932], ["O", 0.5864, 0.0767, 0.4525], ["Ge", 0.7947, 0.2213, 0.7228], ["O", 0.3443, 0.4715, 0.5574], ["O", 0.4624, 0.2102, 0.6516], ["O", 0.8308, 0.0458, 0.8492], ["O", 0.5698, 0.7606, 0.7639], ["O", 0.3009, 0.9395, 0.7403], ["In", 0.5377, 0.7629, 0.8315], ["O", 0.2157, 0.674, 0.5791], ["O", 0.2159, 0.2712, 0.4947], ["O", 0.7156, 0.3364, 0.9452], ["O", 0.4221, 0.3131, 0.9621], ["O", 0.2825, 0.0378, 0.6575], ["O", 0.1711, 0.6808, 0.791], ["In", 0.1743, 0.6428, 0.9161], ["O", 0.8645, 0.2211, 0.6754], ["O", 0.5129, 0.7863, 0.9006], ["Ge", 0.3516, 0.604, 0.5848], ["O", 0.836, 0.3152, 0.5819], ["O", 0.0261, 0.7925, 0.8534], ["In", 0.627, 0.9308, 0.7395], ["O", 0.4841, 0.2978, 0.5264], ["O", 0.6224, 0.7343, 0.9716], ["O", 0.9296, 0.3381, 0.9751], ["O", 0.8108, 0.4636, 0.662], ["O", 0.2608, 0.4845, 0.9403], ["O", 0.1643, 0.5199, 0.6483], ["O", 0.0384, 0.6275, 0.7115], ["O", 0.0732, 0.9335, 0.7841], ["O", 0.5996, 0.8343, 0.6104], ["Ge", 0.9849, 0.6046, 0.513], ["O", 0.1372, 0.5428, 0.8636], ["O", 0.5521, 0.1162, 0.5773], ["Ge", 0.6946, 0.5888, 0.5036], ["O", 0.0491, 0.0913, 0.4801], ["O", 0.8465, 0.6471, 0.4923], ["Ge", 0.9797, 0.3591, 0.568], ["O", 0.0472, 0.7428, 0.5263], ["O", 0.0767, 0.2343, 0.563], ["O", 0.0613, 0.55, 0.4709], ["O", 0.8579, 0.1078, 0.9507], ["O", 0.226, 0.2761, 0.6589], ["O", 0.9115, 0.9017, 0.9742], ["Ge", 0.4328, 0.171, 0.5496], ["Ge", 0.5493, 0.0796, 0.9202], ["O", 0.693, 0.3911, 0.857], ["O", 0.3789, 0.6322, 0.7197], ["O", 0.6786, 0.0559, 0.646], ["O", 0.2725, 0.682, 0.4907], ["Ge", 0.591, 0.6635, 0.9255], ["O", 0.9981, 0.3597, 0.6255], ["O", 0.1285, 0.9025, 0.9575], ["Ge", 0.2014, 0.7468, 0.5318], ["Ge", 0.52, 0.6312, 0.7408], ["Ge", 0.0115, 0.0108, 0.9525], ["O", 0.0326, 0.0338, 0.9001], ["O", 0.2751, 0.7818, 0.8977], ["O", 0.3845, 0.8535, 0.9762]]}, "definitions": "The barrier for holes is the channel's valence edge less the insulator's, and that for electrons is the insulator's conduction edge less the channel's. By our own rule, the glass's valence edge passes over one filled level for every 20 anions, which in oxides usually puts it 0.2 to 0.7 eV under the highest, and with nitrogen can put it further. Its conduction edge passes over up to as many empty levels that are spread over fewer than ten atoms.", "run_times": ["r²SCAN and HSE06 on the channel's crystal in our DFT code (8 atoms): 85 s on 16 vCPUs (Intel Xeon).", "melt, quench and vibrations of the glass with PET-MAD, 6 runs (115 atoms): 875 to 4,370 s each on 4 vCPUs (AMD EPYC, Intel Xeon).", "r²SCAN relaxation of the glass in our DFT code, 6 runs (115 atoms): 143 to 921 s each on 16 vCPUs (AMD EPYC, Intel Xeon).", "levels of the glass in our DFT code, once with HSE06 and twice with dielectric-dependent PBE0, 6 runs (115 atoms): 534 to 955 s each on 16 vCPUs (AMD EPYC, Intel Xeon).", "melt and quench of the insulator on the channel with PET-MAD, 10 runs (233 atoms): 832 to 1,341 s each on 16 vCPUs (AMD EPYC, Intel Xeon).", "r²SCAN relaxation of the stack in our DFT code, 10 runs (233 atoms): 201 to 411 s each on 16 vCPUs (AMD EPYC, Intel Xeon)."]}